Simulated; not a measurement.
{"formula": "Sr4N2Cl5", "space_group": "Immm", "property": "Bader charges", "method": {"name": "r²SCAN+rVV10, with Bader's analysis of the density", "program": "our DFT code", "known_error": "In our tests on over 100 crystals, our DFT code's and VASP's mean charges of an element differed by 0.01 e in the median, and by about 0.3 e at most, in perchlorates, where our DFT code's match a calculation with all the electrons."}, "notes": ["Sites are numbered by element in the order of the structure's list, and are given only where an element's atoms differ by 0.05 e or more.", "A Bader charge is not an oxidation state: in a salt it's usually smaller, and in an alloy it also counts how the atoms share the space.", "Our own script averages the atoms' charges, and gives any maximum of the density on a bond between two like atoms of a non-metal or metalloid to those atoms.", "The remaining notes are on the crystal's structure and ground state.", "r²SCAN+rVV10 can choose the wrong magnetic order, or give one to a crystal that really has none."], "caution": "The crystal's structure or ground state is in some doubt; see the notes after the results.", "values": {"mean_charges_e": {"Sr": 1.55, "N": -1.03, "Cl": -0.83}, "charges_of_unlike_sites_e": {"Sr1": 1.52, "Sr2": 1.58}, "mean_basin_volumes_Å3": {"Sr": 18.1, "N": 16.0, "Cl": 32.3}}, "structure": {"cell": {"a": 4.119, "b": 7.594, "c": 17.122}, "sites": [["Sr", "4g", 0, 0.2858, 0], ["Sr", "4i", 0, 0, 0.3166], ["N", "4i", 0, 0, 0.4608], ["Cl", "2b", 0, 0.5, 0.5], ["Cl", "8l", 0, 0.2309, 0.1683]], "relaxed_in": "r²SCAN+rVV10", "starting_structure": "a calculated one, made by putting other elements into a structure from the Materials Project or the Crystallography Open Database and relaxing it with the learned potential PET-OMat"}, "ground_state": {"method": "r²SCAN+rVV10", "program": "our DFT code", "energy_above_hull_meV_per_atom": 33, "magnetic_order": "antiferromagnetic"}, "notes_on_the_results": {"notes": ["The remaining notes are on the crystal's structure and ground state.", "Where a spin is spread over several atoms, as here, the gap in r²SCAN+rVV10 was typically about half of HSE06's in our tests."]}, "run_times": {"this_property": ["Our DFT code, r²SCAN+rVV10 single point with Bader charges (22 atoms, 96 k-points, spin-polarised): 62 s on 16 vCPUs (Intel Xeon)."]}}